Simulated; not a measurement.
{"material": "Fm-3m InTe(111) on Fd-3m YNi₂(111)", "family": "joints between two conductors", "design": {"substrate": "YNi2", "film": "InTe", "fit": 1}, "method": "One abrupt interface between two stoichiometric slabs in vacuum, at 0 K, with the film strained to the substrate. Indices are on the axes of each space group's standard setting. Each crystal was relaxed beforehand in r²SCAN+rVV10 in VASP. The learned potential PET-MAD ranked its faces and endings, and with D3 chose the arrangement, and but for magnetic metals and some other magnets set the film's thinning and inner displacements and each slab's far face, which DFT holds as they are. r²SCAN+rVV10 in our DFT code (PAW, 480 eV, dipole correction) relaxed up to 6 Å on each side of the interface, and the same atoms of each slab alone, for up to three pairs of endings. The values are those of the pair with the highest work of separation less the cost of its two cuts, which is the potential's less what the bare slabs gain in DFT.", "check_against_measurements": {"summary": "The works were compared with published values for 30 pairs. The 6 pairs of solid elements, whose values rest on estimated surface energies, were 0.27 J/m² off (root mean square), but the 24 of a metal on a carbide, nitride or boride, mostly measured as liquid drops and then raised by 28% (the median by which the solid metals' calculated surface energies exceed their liquids' measured surface tensions), were 1.3 J/m² too high on average, and their differences hardly beat predicting none (1.15 against 1.26 J/m²). The work functions of 41 faces, nearly all of elements, were 0.31 eV off, and 0.11 eV too low on average. Works between other compounds, and the distance, are unchecked. About a fifth of the library was added after this comparison: most of its magnets, ordered alloys and semimetals, every crystal of over 24 atoms, and those with Pr, Nd or a noble gas.", "properties": {"work of separation": {"bar": "missed, with an error in a change of 1.18 J/m², against a bar of 0.45 and 1.44 for predicting no change", "least_change_taken_as_resolved": "1.45 J/m²"}, "contact potential": {"bar": "missed, with an error in a change of 0.41 eV, against a bar of 0.30 and 0.82 for predicting no change", "least_change_taken_as_resolved": "0.45 eV"}}}, "warnings": ["Nothing tests how far the two crystals would react in time, or whether this interface could be grown. Other faces, endings or oxygen contents can give very different values."], "caution": "Some of these results are doubtful; see the notes after them.", "substrate": {"formula": "YNi2", "space_group": "Fd-3m", "lattice_lengths_A": [7.101, 7.101, 7.101], "face": "(111)", "cells_in_the_ending": 1, "outer_planes_before_relaxing": "Y, Ni at 0.5 Å, Y at 1.0 Å, Ni₃ at 2.6 Å", "on_the_relaxed_bare_face": "each element's outermost atom lies at a depth of 0.0 Å for Y and 0.8 Å for Ni", "bare_work_function_eV": 3.27}, "film": {"formula": "InTe", "space_group": "Fm-3m", "lattice_lengths_A": [6.197, 6.197, 6.197], "face": "(111)", "cells_in_the_ending": 1, "outer_planes_before_relaxing": "Te, In at 1.8 Å", "on_the_relaxed_bare_face": "each element's outermost atom lies at a depth of 0.0 Å for Te and 1.4 Å for In", "note": "The lattice lengths are the unstrained crystal's, and the bare levels the strained film's.", "bare_work_function_eV": 5.02}, "fit": "4 cells of InTe(111) on 3 of YNi₂(111), with [1-10] along [1-21], in 65.5 Å² and 86 atoms; the film is strained by −0.8% and −0.8% in the plane and +0.9% along its normal", "values": {"work_of_separation_J_per_m2": 2.62, "shortest_distance_across_A": 2.47, "contact_potential_eV": 1.75}, "standard_errors": {"work_of_separation_J_per_m2": 0.08, "contact_potential_eV": 0.29, "shortest_distance_across_A": 0.03}, "definitions": {"work_of_separation_J_per_m2": "The energy to part the interface into two relaxed slabs, with the film still strained.", "shortest_distance_across_A": "The shortest distance between an atom of the substrate and one of the film.", "contact_potential_eV": "The film's work function less the substrate's, on the bare faces that join.", "standard_errors": "Rough allowances for tied endings, a field in a slab, charge in r²SCAN's bands or a semimetal's gap on the k-mesh. They aren't statistical, and leave out the method's own error."}, "search": ["the learned potential PET-MAD, with D3's dispersion, relaxed 48 placings of 6 pairs of endings, and has a work of separation of 2.60 J/m² for this one", "YNi₂ ends, before relaxing and in one cell of its face, in Y, Ni at 0.5 Å, Y at 1.0 Å, Ni₃ at 2.6 Å", "InTe ends, before relaxing and in one cell of its face, in Te, In at 1.8 Å"], "other_endings": ["in the same DFT with YNi₂ ending in Y, Ni₃ at 1.5 Å and InTe ending in In, Te at 1.8 Å, which ranks 0.12 J/m² behind: contact potential +1.39 eV and work of separation 2.45 J/m², with a bare work function of 2.70 eV for YNi₂, a bare work function of 4.09 eV for InTe and In–Ni nearest across (its joined cell's furthest atom, of In, moved 3.36 Å; less sure, for a rearranged joined cell and the start of a reaction or of mixing)", "in the same DFT with YNi₂ ending in Y, Ni₃ at 1.5 Å, which ranks 0.13 J/m² behind: contact potential +2.33 eV and work of separation 2.45 J/m², with a bare work function of 2.70 eV for YNi₂ and Te–Ni nearest across (its joined cell's furthest atom, of Te, moved 2.32 Å; less sure, for a rearranged joined cell and the start of a reaction or of mixing)", "another pair of endings ties with the first, in this ranking or in the potential's alone, so its values could have come first"], "bonding": "shortest distance across 2.47 Å (Te–Ni, the film's atom first); contacts within 1.17 times their covalent radii and 0.7 Å of both atoms' shortest: Te–Ni 4.6 per nm² at 2.47–2.58 Å, Te–Y 18.3 per nm² at 2.97–3.34 Å, In–Y 3.1 per nm² at 3.17–3.19 Å", "structure": {"cell_A": [[0.0, 8.697, 0.0], [-7.532, -4.348, 0.0], [0.0, 0.0, 40.32]], "symbols": "Ni Ni Ni Y Ni Y Ni Ni Ni Y Ni Y Ni Ni Ni Y Ni Y Ni Ni Ni Y Ni Y Ni Ni Ni Y Ni Y Ni Ni Ni Y Ni Y Ni Ni Ni Y Ni Y Ni Ni Ni Y Ni Y Ni Ni Ni Y Ni Y In Te In Te In Te In Te In Te In Te In Te In Te In Te In Te In Te In Te In Te In Te In Te In Te", "substrate_atoms": 54, "positions_from_the_learned_potential_A": [[-1.25, 0.72, 6.89], [-3.78, 0.72, 6.9], [-2.51, 2.91, 6.89], [-5.02, 2.9, 7.96], [-2.51, 1.45, 8.84], [-5.02, -0.0, 9.28], [-3.78, 2.18, 10.82], [-6.27, 2.18, 10.82], [-2.51, -0.01, 10.82], [-4.99, -0.01, 12.35], [-5.02, 2.9, 12.8], [-2.52, 1.45, 13.62], [-6.27, 3.57, 14.83], [-3.85, 3.6, 14.85], [-5.1, 1.48, 14.81], [-1.5, 1.83, 16.97], [-7.26, 4.16, 16.82], [-4.94, 2.86, 17.61], [-3.76, 5.07, 6.89], [-6.29, 5.07, 6.9], [-5.02, -1.44, 6.89], [-0.0, 2.9, 7.96], [-5.02, 5.8, 8.84], [-0.0, 8.7, 9.28], [-6.29, -2.17, 10.82], [-1.25, 2.18, 10.82], [-5.02, 4.33, 10.82], [-0.03, 0.03, 12.36], [-7.52, -1.45, 12.84], [-5.03, 5.79, 13.48], [-1.27, 3.63, 14.8], [-6.32, -0.73, 14.91], [-7.46, -2.92, 14.87], [-4.54, -2.4, 16.77], [-2.71, 4.26, 16.71], [-6.38, -0.17, 19.36], [-6.27, 0.72, 6.89], [-1.26, 5.07, 6.9], [-0.0, 7.25, 6.89], [-2.51, 7.25, 7.96], [-0.0, 5.8, 8.84], [-2.51, 4.35, 9.28], [-1.27, 6.53, 10.82], [-3.76, -2.17, 10.82], [-0.0, 4.33, 10.82], [-2.53, 4.31, 12.33], [-2.5, -1.43, 12.85], [-7.52, 1.46, 13.32], [-3.79, -0.69, 14.83], [-1.26, 7.95, 14.95], [-2.53, 5.8, 14.79], [-0.24, 5.63, 16.43], [-5.1, 0.23, 16.76], [-0.8, 7.46, 19.32], [-2.62, 1.15, 33.43], [-1.36, 7.68, 31.46], [-3.87, -1.02, 29.65], [-2.62, 1.15, 27.81], [-1.36, 7.68, 26.01], [-3.92, -0.95, 24.15], [-2.83, 1.42, 22.08], [-3.44, 0.02, 18.66], [-2.62, 5.5, 33.43], [-1.36, 3.33, 31.46], [-3.87, 3.33, 29.65], [-2.62, 5.5, 27.81], [-1.36, 3.33, 26.01], [-3.81, 3.34, 24.34], [-4.29, 5.16, 21.81], [-1.9, 4.56, 19.05], [-6.38, -1.02, 33.43], [-5.13, 5.5, 31.46], [-0.11, 1.15, 29.65], [-6.38, -1.02, 27.81], [-5.13, 5.5, 26.01], [-0.04, 1.08, 24.11], [-6.43, -1.05, 22.39], [-6.62, -3.15, 18.93], [-6.38, 3.33, 33.43], [-5.13, 1.15, 31.46], [-0.11, 5.5, 29.65], [-6.38, 3.33, 27.81], [-5.13, 1.15, 26.01], [-0.05, 5.38, 24.29], [-1.17, 7.36, 22.41], [-5.75, 2.37, 20.8]], "relaxed_positions_A": [[-1.25, 0.72, 6.89], [-3.78, 0.72, 6.9], [-2.51, 2.91, 6.89], [-5.02, 2.9, 7.96], [-2.51, 1.45, 8.84], [-5.02, -0.0, 9.28], [-3.78, 2.18, 10.82], [-6.27, 2.18, 10.82], [-2.51, -0.01, 10.82], [-4.97, -0.02, 12.37], [-5.02, 2.9, 12.79], [-2.52, 1.45, 13.65], [-6.26, 3.57, 14.84], [-3.85, 3.6, 14.86], [-5.1, 1.48, 14.83], [-1.57, 1.75, 16.96], [-7.23, 4.18, 16.83], [-4.94, 2.82, 17.59], [-3.76, 5.07, 6.89], [-6.29, 5.07, 6.9], [-5.02, -1.44, 6.89], [-0.0, 2.9, 7.96], [-5.02, 5.8, 8.84], [-0.0, 8.7, 9.28], [-6.29, -2.17, 10.82], [-1.25, 2.18, 10.82], [-5.02, 4.33, 10.82], [-0.03, 0.04, 12.37], [-7.52, -1.46, 12.84], [-5.02, 5.79, 13.5], [-1.26, 3.61, 14.8], [-6.32, -0.73, 14.91], [-7.44, -2.92, 14.89], [-4.63, -2.46, 16.77], [-2.7, 4.24, 16.72], [-6.4, -0.19, 19.34], [-6.27, 0.72, 6.89], [-1.26, 5.07, 6.9], [-0.0, 7.25, 6.89], [-2.51, 7.25, 7.96], [-0.0, 5.8, 8.84], [-2.51, 4.35, 9.28], [-1.27, 6.53, 10.82], [-3.76, -2.17, 10.82], [-0.0, 4.33, 10.82], [-2.53, 4.3, 12.35], [-2.49, -1.44, 12.85], [-7.52, 1.46, 13.31], [-3.75, -0.71, 14.86], [-1.24, 7.94, 14.93], [-2.52, 5.79, 14.8], [-0.24, 5.64, 16.42], [-5.08, 0.2, 16.76], [-0.8, 7.44, 19.34], [-2.56, 1.18, 33.48], [-1.31, 7.71, 31.52], [-3.82, -0.99, 29.71], [-2.57, 1.19, 27.87], [-1.31, 7.71, 26.06], [-3.87, -0.94, 24.17], [-2.64, 1.68, 21.99], [-3.47, -0.03, 18.7], [-2.56, 5.53, 33.48], [-1.31, 3.36, 31.52], [-3.82, 3.36, 29.71], [-2.57, 5.53, 27.87], [-1.31, 3.36, 26.06], [-3.77, 3.34, 24.38], [-4.51, 5.11, 21.85], [-1.92, 4.56, 19.04], [-6.33, -0.99, 33.48], [-5.08, 5.53, 31.52], [-0.05, 1.18, 29.71], [-6.33, -0.99, 27.87], [-5.08, 5.53, 26.06], [0.03, 1.1, 24.1], [-6.39, -0.94, 22.44], [-6.68, -3.17, 18.96], [-6.33, 3.36, 33.48], [-5.08, 1.18, 31.52], [-0.05, 5.53, 29.71], [-6.33, 3.36, 27.87], [-5.08, 1.19, 26.06], [-0.01, 5.43, 24.32], [-1.25, 7.41, 22.48], [-5.73, 2.34, 20.81]], "largest_force_eV_per_A": 0.034}, "notes_on_the_results": {"warnings": ["The joined cell has rearranged, moving an atom of Y in YNi₂ by 2.6 Å and an atom of Te in InTe by 3.1 Å, and another search could end elsewhere.", "The crystals have begun to react or mix, and the values include that. These atoms have lost at least half of their shortest bonds to their own crystal, and are bonded to the other: 2 Y of YNi₂ (from Ni to Te) and 3 Te of InTe (from In to Ni)."]}, "run_times": ["structure search with the learned potential PET-MAD and D3 (86 atoms): 256 s on 16 vCPUs (AMD EPYC).", "r²SCAN+rVV10 relaxation of a slab in our DFT code, 7 runs (32 to 86 atoms): 30 to 342 s each on 16 vCPUs (AMD EPYC, Intel Xeon).", "r²SCAN+rVV10 single point of a slab in our DFT code, 7 runs (32 to 86 atoms): 25 to 400 s each on 16 vCPUs (AMD EPYC, Intel Xeon)."]}